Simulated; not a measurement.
{"formula": "BaCa2Au3", "space_group": "Cmmm", "property": "Mössbauer parameters", "of": {"nucleus": "197Au"}, "method": {"name": "r²SCAN", "program": "dft", "known_error": "Those of linear gold(I) were 11 to 38% too small, and those of square-planar gold(III) up to 1.9 mm/s off, most of all where the measured one is near zero."}, "notes": ["Spin–orbit coupling is left out, which can move the gradients at and beside Au. In our tests it moved some heavy elements' by next to nothing, and Bi's in Bi₂Se₃ by over half.", "Where the asymmetry is near 1, the signs and Vzz's axis say little.", "The line was fitted to shifts from −1.47 to +2.45 mm/s, so one outside that range may be further off."], "values": {"sites": {"Au1": {"isomer_shift_mm_per_s": null, "quadrupole_splitting_mm_per_s": -2.26, "Vzz_1e21_V_per_m2": -18.8, "asymmetry": 0.93, "Vzz_axis": "along b"}, "Au2": {"isomer_shift_mm_per_s": null, "quadrupole_splitting_mm_per_s": -1.36, "Vzz_1e21_V_per_m2": -12.2, "asymmetry": 0.58, "Vzz_axis": "along a"}}}, "structure": {"cell": {"a": 5.32, "b": 15.85, "c": 3.72}, "sites": [["Ba", "2a", 0, 0, 0], ["Ca", "4i", 0, 0.3316, 0], ["Au", "2c", 0.5, 0, 0.5], ["Au", "4j", 0, 0.181, 0.5]], "relaxed_in": "r²SCAN", "starting_structure": "a calculated one from the Alexandria database"}, "ground_state": {"method": "r²SCAN", "program": "dft", "energy_above_hull_meV_per_atom": 67, "magnetic_order": "none"}, "notes_on_the_results": {"notes": ["The parameters are for atoms at rest. Velocities are for the γ ray of 77.3 keV. The splitting has the sign of eQVzz, for the ground level's tabulated quadrupole moment Q of +547 mb (Stone, IAEA, INDC(NDS)-0833, 2021). A site's number counts its element's sites in the structure's order.", "At Au1 the isomer shift comes out as +7.55 mm/s.", "At Au2 the isomer shift comes out as +6.49 mm/s.", "By Löwdin's projections in the DFT code, Au1's d orbitals hold 9.70 electrons, and dxy + dx²−y² − (dxz + dyz)/2 − dz² is −0.02, with z along the axis of Vzz; Au2's d orbitals hold 9.72 electrons, and dxy + dx²−y² − (dxz + dyz)/2 − dz² is −0.01, with z along the axis of Vzz. These counts move charge from anions to cations, so they compare only between sites with like neighbours, and to about 0.03 electron. A positive imbalance makes Vzz more positive, but uneven p orbitals, which aren't counted, often outweigh it.", "The isomer shift is against a source in Pt, from the density at the nucleus by a straight line that is fitted to the measured shifts of 12 sites. It misses those by nearly a fifth of their range, so the shift isn't given as a value."]}, "run_times": {"this_property": ["r²SCAN single point with electric field gradients (6 atoms, 2,688 k-points): 1.7 min on 4 vCPUs (Intel Xeon).", "r²SCAN single point with electric field gradients on a coarser k-mesh as a check (6 atoms, 1,188 k-points): 37 s on 4 vCPUs (Intel Xeon).", "r²SCAN single point (6 atoms, 560 k-points): 30 s on 4 vCPUs (Intel Xeon).", "Together these used 11 vCPU-minutes."]}}